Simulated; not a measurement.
{"formula": "CsCaPuF6", "space_group": "Imma", "property": "magnetic ground state among collinear orders", "method": {"name": "r²SCAN+U (U = 1 eV on Pu)", "program": "dft", "known_error": "Our tests don't give its error for the magnetic order of a compound of Np or Pu, and it can choose the wrong order, or give one to a crystal that really has none."}, "notes": ["The moments are spins alone, and a site's is that within a sphere whose radius is about 0.4 of its atom's shortest bond.", "The values with spin–orbit coupling rest on a further run, with no atom moved and the spins started along c. All the others leave it out. A small change in an actinide's spin doesn't show that the coupling matters little.", "The moments on plutonium are the spins alone, without the orbital moment, which opposes the spin and is usually as large or larger. The real moments on plutonium, and their order, may be quite different, or they may vanish. With five 5f electrons plutonium's real moment is about 1 μB at most, and with six it is zero, so a larger spin here doesn't mean a larger real moment."], "caution": "Some of these results are doubtful; see the notes after them.", "values": {"magnetic_order": "ferromagnetic", "kind_of_order_is_decided_in_this_method": false, "net_moment_μB_per_formula_unit": 5.0, "magnetisation_T": 0.28, "site_moments_μB": {"Pu": 4.38}, "with_spin_orbit": {"sizes_of_spin_moments_μB": {"Pu": 4.22}, "net_spin_moment_μB_per_formula_unit": 4.86}, "without_it_on_the_same_k_points": {"sizes_of_spin_moments_μB": {"Pu": 4.38}, "net_spin_moment_μB_per_formula_unit": 5.0}, "list_of_orders": [{"order": "spins opposed in none of the Pu–Pu pairs at 4.31 Å and all at 7.24 Å", "energy_meV_per_magnetic_atom": -0.1}, {"order": "parallel spins", "energy_meV_per_magnetic_atom": 0}, {"order": "spins opposed in none of the Pu–Pu pairs at 4.31 Å and half at 7.24 Å", "energy_meV_per_magnetic_atom": 0.0}, {"order": "spins opposed in half of the Pu–Pu pairs at 4.31 Å and half at 7.24 Å", "energy_meV_per_magnetic_atom": 0.3}, {"order": "spins opposed in all of the Pu–Pu pairs at 4.31 Å and none at 7.24 Å", "energy_meV_per_magnetic_atom": 0.3}]}, "structure": {"cell": {"a": 8.269, "b": 8.624, "c": 11.881}, "sites": [["Cs", "4e", 0, 0.25, 0.545], ["Ca", "4c", 0.25, 0.25, 0.25], ["Pu", "4a", 0, 0, 0], ["F", "4e", 0, 0.25, 0.3054], ["F", "4e", 0, 0.25, 0.9224], ["F", "16j", 0.2099, 0.073, 0.1115]], "relaxed_in": "r²SCAN+U (U = 1 eV on Pu)", "starting_structure": "a calculated one from the Alexandria database"}, "ground_state": {"method": "r²SCAN+U", "program": "dft", "energy_above_hull_meV_per_atom": 127}, "notes_on_the_results": {"notes": ["By their coarse meshes of k-points, the list's energies can be several meV off.", "The lowest orders that were compared lie within 1 meV per magnetic atom of each other, so in this method the crystal would order only below about 10 K, if at all, unless other pairs of spins couple more strongly.", "The magnetic order is undecided, since the lowest states are too close to rank with confidence. One of them has opposed spins and no net moment, and the values are for another.", "This is the lowest state found from seven collinear starts. The list's distances and energies, per Pu, are from rougher runs with fewer k-points, on the structure relaxed from parallel spins. With the full k-points, and relaxed only where that promised a gain, the best other state lies within 0.1 meV per Pu of it. In the rougher runs, an opposed order at +0.4 meV per Pu has a gap in r²SCAN+U that is 0.16 eV wider than parallel spins'. The list leaves out further states, from +0.4 up.", "The electrons with a U may settle in several states, and this is the lowest that a search found in this cell."]}}